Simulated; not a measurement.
{"material": "amorphous Al₈₆Zr₁₄ oxide", "family": "amorphous high-κ oxides", "design": {"base": "Al", "second": "Zr", "second_percent": 14, "third": null, "third_percent": 0, "fourth": null, "fourth_percent": 0, "nitrogen": 0}, "nominal_atomic_percent": {"Al": 33.46, "O": 61.09, "Zr": 5.45}, "method": "One cell of this glass, which learned potentials quenched from the melt and DFT then relaxed. One cell's values scatter about the glass's. Springs kept the hot anions from pairing. So fast a quench leaves more disorder than a real glass has, and the composition may really crystallise or unmix. VASP then calculated the cells in r²SCAN+rVV10 at one k-point, without spin. A cell counts as relaxed if no force is over 0.15 eV/Å. A learned potential proposes how the ions follow a strain or a field, and directions in which it slides are pinned. That can leave one cell's modulus a fifth too high. The moduli are Voigt's averages, an upper bound. Neighbours are counted within 1.32 times the cation's usual distance to its three nearest anions, and their means are over the cations. The mean bond length averages each kind of bond's median. The formation energy is from the elements' crystals and molecules, whose runs had their own cutoff and k-meshes, with no correction. The electrons' responses are plain r²SCAN's. The spectrum is of independent electrons on a finer mesh, with the empty bands raised by HSE06's shift. Tauc's line is fitted where α is 30,000 to 200,000 per cm, and no gap is given where it ends well below the cells' lowest transitions. The index is at 633 nm, from ε∞ in a finite field, with that spectrum's dispersion.", "check_against_measurements": {"summary": "Against measurements on dense films and bulk glasses of oxides and oxynitrides, this method's mean error, and its root-mean-square error in a change, were: density 1% low and 5% (45 cases); Young's modulus 18% low and 21% (29 cases); index 1% high and 3% (34 cases); dielectric constant κ 3% low and 37% (76 cases); Tauc gap 13% low and 23% (31 cases, and 1 with no value). Over amorphous materials of all sorts, they were 1% high and 2% for 50 bond lengths, and 1% high and 13% for 53 coordination numbers. No formation energy or thermal conductivity was compared.", "properties": {"density": {"bar": "met", "least_change_taken_as_resolved": "12%"}, "Young's modulus": {"bar": "missed, with an error in a change of 21% (23% among films), against a bar of 11% and 64% for predicting no change", "least_change_taken_as_resolved": "26%"}, "refractive index": {"bar": "missed, with an error in a change of 4.1% among films, against a bar of 3.5% and 19% for predicting no change", "least_change_taken_as_resolved": "7%"}, "dielectric constant κ": {"bar": "missed, with an error in a change of 37% (45% among films), against a bar of 15% and 90% for predicting no change", "least_change_taken_as_resolved": "57%"}, "Tauc gap": {"bar": "missed, with an error in a change of 23%, against a bar of 9% and 39% for predicting no change", "least_change_taken_as_resolved": "26%"}, "mean bond length": {"bar": "missed, with an error in a change of 2.7% among films, against a bar of 2% and 22% for predicting no change", "least_change_taken_as_resolved": "4%"}, "mean coordination number": {"bar": "missed, with an error in a change of 13% (15% among films), against a bar of 10% and 69% for predicting no change", "least_change_taken_as_resolved": "17%"}}}, "atoms_in_the_cell": {"Al": 34, "O": 63, "Zr": 6}, "density_g_per_cm3": 3.82, "youngs_modulus_gpa": 188.61, "mean_coordination": 5.05, "mean_bond_length_angstrom": 1.892, "formation_energy_ev_per_atom": -3.307, "static_dielectric_constant": 11.189, "refractive_index": 1.805, "tauc_gap_ev": 5.652, "bulk_modulus_gpa": 150.821, "shear_modulus_gpa": 73.015, "electronic_dielectric_constant": 3.195, "hse06_gap_between_levels_at_gamma_ev": 5.751, "failures": [], "structure_from_the_learned_potential": {"cubic_cell_side_angstrom": 10.249, "positions_angstrom": {"Al": [[8.768, 1.861, 8.819], [8.702, 4.905, 2.838], [0.149, 6.606, 1.298], [1.033, 4.27, 2.806], [6.929, 10.01, 0.982], [9.691, 5.963, 8.179], [9.817, 6.494, 5.018], [4.778, 8.399, 2.991], [8.931, 9.766, 5.645], [8.126, 2.344, 1.643], [4.525, 3.261, 6.552], [4.096, 8.94, 6.098], [8.082, 7.226, 0.114], [8.476, 4.041, 6.76], [2.909, 6.359, 4.762], [6.288, 0.702, 7.008], [6.649, 8.258, 7.553], [7.636, 2.273, 4.527], [1.892, 7.847, 9.669], [9.335, 9.07, 8.349], [4.919, 7.517, 10.004], [4.093, 9.956, 0.365], [5.801, 2.093, 9.397], [1.196, 8.209, 6.695], [4.033, 3.914, 3.317], [3.03, 2.18, 8.743], [6.33, 5.365, 8.547], [6.179, 4.683, 0.879], [2.328, 1.868, 1.476], [1.409, 0.688, 6.06], [3.458, 5.958, 1.406], [10.035, 9.93, 0.761], [10.23, 1.619, 3.638], [0.43, 3.726, 10.107]], "O": [[5.381, 4.793, 7.018], [6.402, 9.616, 2.661], [3.176, 3.751, 7.811], [6.076, 7.361, 3.714], [8.585, 6.515, 1.836], [7.768, 9.706, 6.948], [4.802, 1.893, 7.655], [9.162, 0.29, 9.415], [9.178, 2.816, 10.244], [1.993, 7.207, 8.013], [9.04, 8.292, 4.673], [1.183, 2.554, 2.631], [1.889, 6.868, 0.932], [1.148, 0.158, 4.187], [3.871, 9.849, 2.14], [2.48, 9.498, 6.409], [6.978, 7.092, 6.328], [7.111, 1.702, 8.244], [4.622, 7.343, 1.499], [0.097, 9.829, 6.735], [7.838, 8.12, 8.857], [9.638, 6.527, 9.883], [7.574, 4.114, 1.695], [1.947, 2.738, 10.181], [1.215, 7.286, 5.165], [9.414, 2.709, 7.389], [2.605, 4.972, 2.839], [8.104, 5.952, 4.193], [3.788, 5.925, 9.789], [8.207, 8.807, 1.049], [9.273, 0.892, 1.986], [1.857, 1.662, 7.535], [0.094, 5.529, 3.556], [5.327, 9.455, 7.237], [4.26, 2.794, 4.848], [3.932, 7.18, 6.078], [6.591, 6.214, 0.03], [4.119, 1.367, 9.976], [0.627, 4.627, 8.599], [6.83, 1.473, 0.56], [3.411, 8.667, 9.697], [8.873, 0.982, 4.716], [4.457, 5.308, 4.395], [4.759, 4.676, 1.82], [5.909, 3.865, 9.569], [8.021, 5.124, 8.085], [6.729, 2.078, 3.021], [0.281, 4.746, 1.286], [0.473, 8.848, 9.621], [3.142, 7.637, 3.493], [0.901, 2.311, 5.27], [4.536, 9.57, 4.53], [0.175, 8.363, 2.078], [9.826, 5.127, 6.279], [9.045, 3.136, 3.386], [2.371, 5.079, 5.965], [3.788, 2.269, 2.452], [1.592, 0.231, 1.249], [6.338, 1.273, 5.369], [5.415, 7.018, 8.319], [5.698, 9.259, 10.24], [7.324, 3.773, 5.495], [9.837, 7.535, 7.32]], "Zr": [[1.849, 9.096, 2.895], [3.526, 5.896, 7.727], [6.265, 5.805, 5.141], [5.083, 1.083, 3.64], [1.188, 3.609, 6.779], [7.857, 8.009, 3.088]]}}, "structure_relaxed_by_dft": {"cubic_cell_side_angstrom": 10.244, "positions_angstrom": {"Al": [[8.762, 1.862, 8.813], [8.692, 4.909, 2.84], [0.149, 6.592, 1.306], [1.021, 4.26, 2.816], [6.925, 10.003, 0.976], [9.691, 5.966, 8.177], [9.813, 6.498, 5.017], [4.775, 8.385, 2.989], [8.924, 9.769, 5.649], [8.123, 2.344, 1.643], [4.527, 3.257, 6.544], [4.095, 8.938, 6.097], [8.076, 7.221, 0.119], [8.474, 4.04, 6.754], [2.912, 6.355, 4.761], [6.285, 0.708, 7.008], [6.644, 8.258, 7.559], [7.632, 2.277, 4.525], [1.882, 7.836, 9.664], [9.33, 9.067, 8.346], [4.918, 7.51, 10.002], [4.082, 9.945, 0.36], [5.797, 2.092, 9.394], [1.193, 8.208, 6.695], [4.029, 3.905, 3.316], [3.034, 2.176, 8.736], [6.329, 5.361, 8.542], [6.176, 4.678, 0.876], [2.326, 1.863, 1.473], [1.406, 0.693, 6.057], [3.456, 5.948, 1.408], [10.032, 9.924, 0.759], [10.226, 1.613, 3.634], [0.429, 3.727, 10.101]], "O": [[5.38, 4.789, 7.018], [6.398, 9.608, 2.656], [3.178, 3.746, 7.806], [6.073, 7.354, 3.708], [8.574, 6.512, 1.835], [7.764, 9.71, 6.955], [4.798, 1.893, 7.656], [9.155, 0.294, 9.413], [9.17, 2.819, 10.237], [1.988, 7.204, 8.007], [9.039, 8.3, 4.673], [1.185, 2.545, 2.63], [1.888, 6.854, 0.927], [1.137, 0.156, 4.191], [3.866, 9.837, 2.137], [2.478, 9.496, 6.403], [6.977, 7.108, 6.32], [7.107, 1.703, 8.24], [4.619, 7.333, 1.5], [0.095, 9.828, 6.737], [7.835, 8.119, 8.858], [9.635, 6.527, 9.881], [7.574, 4.116, 1.692], [1.944, 2.736, 10.174], [1.219, 7.287, 5.166], [9.41, 2.706, 7.386], [2.599, 4.958, 2.829], [8.106, 5.96, 4.198], [3.786, 5.912, 9.783], [8.207, 8.805, 1.046], [9.273, 0.894, 1.988], [1.856, 1.665, 7.528], [0.098, 5.551, 3.541], [5.324, 9.456, 7.234], [4.253, 2.789, 4.844], [3.939, 7.177, 6.077], [6.587, 6.21, 0.033], [4.118, 1.362, 9.971], [0.631, 4.633, 8.597], [6.828, 1.47, 0.556], [3.403, 8.651, 9.696], [8.867, 0.989, 4.72], [4.451, 5.3, 4.396], [4.758, 4.667, 1.821], [5.906, 3.863, 9.561], [8.021, 5.128, 8.074], [6.735, 2.077, 3.014], [0.276, 4.735, 1.289], [0.472, 8.846, 9.612], [3.14, 7.624, 3.488], [0.901, 2.321, 5.256], [4.537, 9.554, 4.527], [0.179, 8.354, 2.072], [9.823, 5.127, 6.271], [9.048, 3.143, 3.385], [2.374, 5.081, 5.961], [3.787, 2.261, 2.448], [1.59, 0.228, 1.244], [6.334, 1.268, 5.363], [5.415, 7.015, 8.315], [5.692, 9.249, 10.235], [7.318, 3.772, 5.491], [9.83, 7.535, 7.315]], "Zr": [[1.847, 9.086, 2.894], [3.523, 5.89, 7.726], [6.255, 5.809, 5.147], [5.086, 1.076, 3.633], [1.194, 3.608, 6.772], [7.855, 8.014, 3.088]]}}, "run_times": ["melt and quench on the learned potential PET-MAD-S 1.6 (with VASP's single points, to correct its pressure), 6 runs (100 to 103 atoms): 6,042 to 8,770 s each on 4 vCPUs (AMD EPYC).", "r²SCAN+rVV10 relaxation in VASP, 6 runs (100 to 103 atoms): 243 to 578 s each on 16 vCPUs (AMD EPYC).", "r²SCAN response to a field in VASP, 4 runs (100 to 103 atoms): 637 to 1,325 s each on 16 vCPUs (AMD EPYC, Intel Xeon).", "r²SCAN+rVV10 force constants in VASP, 4 runs (100 to 103 atoms): 499 to 830 s each on 16 vCPUs (AMD EPYC).", "r²SCAN+rVV10 elastic constants in VASP, 6 runs (100 to 103 atoms): 565 to 1,169 s each on 16 vCPUs (AMD EPYC).", "HSE06 levels in VASP, 4 runs (100 to 103 atoms): 94 to 162 s each on 16 vCPUs (AMD EPYC, Intel Xeon).", "r²SCAN optical spectrum in VASP, 4 runs (100 to 103 atoms): 427 to 541 s each on 16 vCPUs (AMD EPYC)."]}